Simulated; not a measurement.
{"formula": "EuPt4B", "space_group": "P6/mmm", "property": "Bader charges", "method": {"name": "r²SCAN, with Bader's analysis of the density", "program": "our DFT code", "known_error": "In our tests on over 100 crystals, our DFT code's and VASP's mean charges of an element differed by 0.01 e in the median, and by about 0.3 e at most, in perchlorates, where our DFT code's match a calculation with all the electrons."}, "notes": ["Sites are numbered by element in the order of the structure's list, and are given only where an element's atoms differ by 0.05 e or more.", "A Bader charge is not an oxidation state: in a salt it's usually smaller, and in an alloy it also counts how the atoms share the space.", "Our own script averages the atoms' charges, and gives any maximum of the density on a bond between two like atoms of a non-metal or metalloid to those atoms.", "Electrons between the atoms, as in an electride, count as an atom's unless the density has a maximum there.", "The values leave out spin–orbit coupling.", "The remaining notes are on the crystal's structure and ground state.", "r²SCAN puts Eu's filled 4f levels too high, which narrows the gap of a compound of divalent Eu or closes it, and its volume can be 5% too small. It also binds trivalent Eu too weakly, by about 0.6 eV for each Eu atom beyond its usual error, in our test against measurement.", "r²SCAN can choose the wrong magnetic order in a metal."], "caution": "The crystal's structure or ground state is in some doubt; see the notes after the results.", "values": {"mean_charges_e": {"Eu": 1.52, "Pt": -0.46, "B": 0.34}, "charges_of_unlike_sites_e": {"Eu1": 1.55, "Eu2": 1.49}, "mean_basin_volumes_Å3": {"Eu": 17.7, "Pt": 18.7, "B": 6.2}}, "structure": {"cell": {"a": 5.49, "c": 7.579}, "sites": [["Eu", "1a", 0, 0, 0], ["Eu", "1b", 0, 0, 0.5], ["Pt", "2c", "1/3", "2/3", 0], ["Pt", "6i", 0.5, 0, 0.301], ["B", "2d", "1/3", "2/3", 0.5]], "relaxed_in": "r²SCAN", "starting_structure": "a measured one from the Crystallography Open Database"}, "ground_state": {"method": "r²SCAN", "program": "our DFT code", "energy_above_hull_meV_per_atom": 0, "magnetic_order": "ferromagnetic", "kind_of_order_is_decided_in_this_method": false}, "notes_on_the_results": {"notes": ["The remaining notes are on the crystal's structure and ground state.", "The magnetic order is undecided, since the lowest states are too close to rank with confidence."]}, "run_times": {"this_property": ["Our DFT code, r²SCAN single point with Bader charges (12 atoms, 864 k-points, spin-polarised): 60 s on 16 vCPUs (AMD EPYC)."]}}